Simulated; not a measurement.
{"formula": "Ba3Rh4Cu2", "space_group": "C2/m", "property": "magnetic ground state among collinear orders", "method": {"name": "r²SCAN", "program": "dft", "known_error": "On metals with no moment on V to Ni or in an f shell in our tests, it told rightly whether a magnet has a net moment or is an antiferromagnet in 4 of 7, gave moments to 7 of 18 that have no magnetic order, and made weak magnets' moments several times too large. Its competing phases and elements may have used any of our builds. Put on one zero, their energies agreed within 0.13 meV per atom in nine of ten, but about one magnetic run in fifty ended in another state."}, "notes": ["The moments are spins alone, and a site's is that within a sphere whose radius is about 0.4 of its atom's shortest bond.", "A label such as Rh1 counts that element's sites, in the structure's order."], "caution": "Some of these results are doubtful; see the notes after them.", "structure": {"cell": {"a": 11.217, "b": 4.479, "c": 8.643, "beta": 105.61}, "sites": [["Ba", "2a", 0, 0, 0], ["Ba", "4i", 0.3766, 0, 0.6249], ["Rh", "4i", 0.0842, 0, 0.6319], ["Rh", "4i", 0.237, 0, 0.9189], ["Cu", "4i", 0.3292, 0, 0.2258]], "relaxed_in": "r²SCAN", "starting_structure": "a calculated one from the Alexandria database"}, "values": {"magnetic_order": "antiferromagnetic", "kind_of_order_is_decided_in_this_method": false, "net_moment_μB_per_formula_unit": 0.0, "site_moments_μB": {"Rh1": [0.47, -0.47], "Rh2": [0.32, -0.32]}, "list_of_orders": [{"order": "the ground state's order (spins opposed in none of the Rh2–Rh2 pairs at 2.62 Å, all of the Rh1–Rh1 pairs at 5.35 Å, all of the Rh1–Rh2 pairs at 5.62 Å, all of the Rh2–Rh2 pairs at 5.69 Å and none of the Rh1–Rh1 pairs at 6.83 Å)", "energy_meV_per_magnetic_atom": -0.9}, {"order": "parallel spins", "energy_meV_per_magnetic_atom": 0}, {"order": "spins opposed in half of the Rh2–Rh2 pairs at 2.62 Å, half of the Rh1–Rh1 pairs at 5.35 Å, half of the Rh1–Rh2 pairs at 5.62 Å, all of the Rh2–Rh2 pairs at 5.69 Å and half of the Rh1–Rh1 pairs at 6.83 Å", "energy_meV_per_magnetic_atom": 4.4}]}, "ground_state": {"method": "r²SCAN", "program": "dft", "energy_above_hull_meV_per_atom": 8}, "notes_on_the_results": {"notes": ["By their coarse meshes of k-points, the list's energies can be several meV off.", "The magnetic order is undecided, since the lowest states are too close to rank with confidence. One of them has a net moment of 1.4 μB per formula unit, and the values are for another. Spins are parallel out to 5.18 Å, and opposed in all of the Rh1–Rh1 pairs at 5.35 Å and in all of the Rh1–Rh2 pairs at 5.62 Å. DFT often gives a metal weak moments that the real one lacks, so this one's may not be real.", "This is the lowest state found from 27 collinear starts. The list's distances and energies, per Rh, are from rougher runs with fewer k-points, on the structure relaxed from parallel spins. With the full k-points, and relaxed only where that promised a gain, this state lies 1.4 meV per Rh below parallel spins. Relaxing this order promised next to no gain, so its structure is the one to which the parallel start relaxed. The list leaves out further states, from +4.8 up.", "The ground state leaves out spin–orbit coupling, which is strong on Rh, and can change or remove the moments, and with them the order and any gap."]}}